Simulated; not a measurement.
{"formula": "HgF2", "space_group": "Fm-3m", "property": "band gap", "method": {"name": "HSE06, without phonons or spin–orbit coupling, but for the values that name the coupling", "program": "dft", "known_error": "In our tests on 150 semiconductors to which it gave 1 to 4 eV, HSE06 missed the measured gap by 0.3 eV on average, and was up to about 1 eV too narrow in ionic ones."}, "notes": ["The change that spin–orbit coupling makes to the gap is from HSE06 made self-consistent with it.", "In our tests on 16 gaps under 4 eV, HSE06 with the coupling was 0.2 eV narrower than measured on average, and it can be 1 eV narrower in an ionic crystal."], "values": {"band_gap_eV": 2.9, "gap_type": "direct", "valence_top_at": "Γ", "conduction_bottom_at": "Γ", "least_direct_gap_eV": 2.9, "band_gap_with_spin_orbit_eV": 2.48, "least_direct_gap_with_spin_orbit_eV": 2.48}, "structure": {"cell": {"a": 5.547}, "sites": [["Hg", "4a", 0, 0, 0], ["F", "8c", 0.25, 0.25, 0.25]], "relaxed_in": "r²SCAN", "starting_structure": "a measured one from the Crystallography Open Database"}, "ground_state": {"method": "r²SCAN", "program": "dft", "energy_above_hull_meV_per_atom": 0, "band_gap_eV": 1.5, "band_gap_with_spin_orbit_eV": 1.07, "magnetic_order": "none"}, "run_times": {"this_property": ["HSE06 single point with band energies (3 atoms, 7×7×7 k-mesh, bands at 4 k-points): 11 s on 16 vCPUs (AMD EPYC).", "HSE06 single point (3 atoms, 5×5×5 k-mesh): 6 s on 16 vCPUs (AMD EPYC).", "HSE06+SOC single point (3 atoms, 5×5×5 k-mesh): 8 s on 16 vCPUs (AMD EPYC).", "Together these used 6.7 vCPU-minutes."]}}